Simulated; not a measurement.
{"formula": "Ti8Mo2Os", "space_group": "C2/m", "property": "Mössbauer parameters", "of": {"nucleus": "189Os"}, "method": {"name": "r²SCAN", "program": "dft", "known_error": "These runs use's own PAW data, which differ from the ground state's."}, "notes": ["The parameters are for atoms at rest. Velocities are for the γ ray of 36.2 keV. The coupling is eQVzz, for the ground level's tabulated quadrupole moment Q of +860 mb (Stone, IAEA, INDC(NDS)-0833, 2021).", "The isomer shift is against a source of ¹⁸⁹Ir, from the density at the nucleus by a straight line that is fitted to the measured shifts of 5 sites. So few sites, none of them in an alloy, make the known error itself unsure, and three of them are complex ions, which we calculated in salts of our own choice. We haven't compared this nucleus's calculated couplings with measured ones.", "Spin–orbit coupling is left out, which can move the gradients at and beside Os. In our tests it moved some heavy elements' by next to nothing, and Bi's in Bi₂Se₃ by over half."], "structure": {"cell": {"a": 14.939, "b": 4.569, "c": 5.215, "beta": 92.22}, "sites": [["Ti", "4i", 0.0852, 0, 0.4347], ["Ti", "4i", 0.177, 0, 0.9323], ["Ti", "4i", 0.3567, 0, 0.7675], ["Ti", "4i", 0.4546, 0, 0.2579], ["Mo", "4i", 0.2701, 0, 0.3511], ["Os", "2a", 0, 0, 0]], "relaxed_in": "r²SCAN", "starting_structure": "a calculated one from the Alexandria database"}, "values": {"sites": {"Os": {"isomer_shift_mm_per_s": -1.71, "quadrupole_coupling_mm_per_s": 5.9, "Vzz_1e21_V_per_m2": 8.28, "asymmetry": 0.59, "Vzz_axis": "at 27° to its shortest bond (to Ti)"}}}, "ground_state": {"method": "r²SCAN", "program": "dft", "energy_above_hull_meV_per_atom": 26, "magnetic_order": "none"}, "notes_on_the_results": {"notes": ["By Löwdin's projections in the DFT code, Os's d orbitals hold 7.13 electrons, and dxy + dx²−y² − (dxz + dyz)/2 − dz² is +0.03, with z along the axis of Vzz. These counts move charge from anions to cations, so they compare only between sites with like neighbours, and to about 0.03 electron. A positive imbalance makes Vzz more positive, but uneven p orbitals, which aren't counted, often outweigh it."]}, "run_times": {"this_property": ["r²SCAN single point with electric field gradients (11 atoms, 1,152 k-points): 5.8 min on 4 vCPUs (Intel Xeon).", "r²SCAN single point with electric field gradients on a coarser k-mesh as a check (11 atoms, 540 k-points): 60 s on 4 vCPUs (Intel Xeon).", "r²SCAN single point (11 atoms, 540 k-points): 27 s on 16 vCPUs (Intel Xeon).", "Together these used 34 vCPU-minutes."]}}